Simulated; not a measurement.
{"formula": "Ca4AgAu2", "space_group": "Cm", "property": "Mössbauer parameters", "of": {"nucleus": "197Au"}, "method": {"name": "r²SCAN", "program": "dft", "known_error": "Those of linear gold(I) were 11 to 38% too small, and those of square-planar gold(III) up to 1.9 mm/s off, most of all where the measured one is near zero."}, "notes": ["Spin–orbit coupling is left out, which can move the gradients at and beside Au. In our tests it moved some heavy elements' by next to nothing, and Bi's in Bi₂Se₃ by over half.", "The line was fitted to shifts from −1.47 to +2.45 mm/s, so one outside that range may be further off."], "caution": "Some of these results are doubtful; see the notes after them.", "values": {"sites": {"Au1": {"isomer_shift_mm_per_s": null, "quadrupole_splitting_mm_per_s": 0.9, "Vzz_1e21_V_per_m2": 8.11, "asymmetry": 0.5, "Vzz_axis": "at 84° to its shortest bond (to Au)"}, "Au2": {"isomer_shift_mm_per_s": null, "quadrupole_splitting_mm_per_s": -0.53, "Vzz_1e21_V_per_m2": -4.74, "asymmetry": 0.55, "Vzz_axis": "towards a neighbouring Ca"}, "Au3": {"isomer_shift_mm_per_s": null, "quadrupole_splitting_mm_per_s": 1.24, "Vzz_1e21_V_per_m2": 11.4, "asymmetry": 0.37, "Vzz_axis": "along c"}}}, "structure": {"cell": {"a": 11.74, "b": 9.154, "c": 7.952, "beta": 109.73}, "sites": [["Ca", "2a", 0, 0, 0], ["Ca", "2a", -0.001, 0, 0.4902], ["Ca", "2a", 0.4927, 0, 0.4879], ["Ca", "2a", 0.494, 0, 0.9967], ["Ca", "4b", 0.2185, 0.2441, 0.3551], ["Ca", "4b", 0.2277, 0.2437, 0.855], ["Ag", "2a", 0.7768, 0, 0.1298], ["Ag", "2a", 0.7815, 0, 0.6374], ["Au", "2a", 0.2733, 0, 0.1283], ["Au", "2a", 0.2821, 0, 0.6363], ["Au", "4b", 0.4392, 0.2522, 0.2162]], "relaxed_in": "r²SCAN", "starting_structure": "a calculated one from the Alexandria database"}, "ground_state": {"method": "r²SCAN", "program": "dft", "energy_above_hull_meV_per_atom": 47, "magnetic_order": "none"}, "notes_on_the_results": {"notes": ["The parameters are for atoms at rest. Velocities are for the γ ray of 77.3 keV. The splitting has the sign of eQVzz, for the ground level's tabulated quadrupole moment Q of +547 mb (Stone, IAEA, INDC(NDS)-0833, 2021). A site's number counts its element's sites in the structure's order.", "At Au1 the isomer shift comes out as +6.59 mm/s.", "At Au1, a coarser mesh of k-points changes the quadrupole splitting by 0.04 mm/s.", "At Au2 the isomer shift comes out as +7.75 mm/s.", "At Au2, a coarser mesh of k-points changes the quadrupole splitting by 0.03 mm/s.", "At Au3 the isomer shift comes out as +6.70 mm/s.", "By Löwdin's projections in the DFT code, Au1's d orbitals hold 9.69 electrons, and dxy + dx²−y² − (dxz + dyz)/2 − dz² is −0.01, with z along the axis of Vzz; Au2's d orbitals hold 9.71 electrons, and dxy + dx²−y² − (dxz + dyz)/2 − dz² is 0.00, with z along the axis of Vzz; Au3's d orbitals hold 9.70 electrons, and dxy + dx²−y² − (dxz + dyz)/2 − dz² is 0.00, with z along the axis of Vzz. These counts move charge from anions to cations, so they compare only between sites with like neighbours, and to about 0.03 electron. A positive imbalance makes Vzz more positive, but uneven p orbitals, which aren't counted, often outweigh it.", "The isomer shift is against a source in Pt, from the density at the nucleus by a straight line that is fitted to the measured shifts of 12 sites. It misses those by nearly a fifth of their range, so the shift isn't given as a value."]}, "run_times": {"this_property": ["r²SCAN single point with electric field gradients (14 atoms, 540 k-points): 71 s on 16 vCPUs (Intel Xeon).", "r²SCAN single point with electric field gradients on a coarser k-mesh as a check (14 atoms, 245 k-points): 1.7 min on 4 vCPUs (Intel Xeon).", "r²SCAN single point (14 atoms, 245 k-points): 41 s on 16 vCPUs (AMD EPYC).", "Together these used 37 vCPU-minutes."]}}